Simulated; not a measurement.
{"formula": "WS2", "space_group": "P-6m2", "property": "point defect", "of": {"defect": "interstitial H"}, "method": {"name": "r²SCAN+rVV10 supercell at one k-point, searched from several starting structures in PBEsol, corrected for its size, and set against HSE06's band edges", "program": "VASP 6.6.1, with our DFT code for the band edges and the permittivity, and pydefect 0.10.1 for the correction"}, "notes": ["Charges from +1 to −1 were calculated, in a supercell of 81 atoms whose images lie 9.5 Å apart. There, at one mean-value k-point, away from Γ, VASP relaxed 13 defect structures with PBEsol, and then, with r²SCAN+rVV10, the best at each charge that the defect held. A relaxation stops, often at its first step in the second functional, once it is predicted to gain under 4 meV more in the first or 8 meV in the second, and that gain is counted. One that runs out of steps may have up to 50 meV left. The size correction (after Kumagai and Oba) uses a static permittivity of 4.8 to 12.9 by axis.", "H₂ is taken as no richer than at 1000 K and 1 bar, and all else is at 0 K. Steam and hydrogen's other gaseous compounds are counted only as solids at 0 K, so in a crystal that hydrogen reduces easily the true formation energy is higher.", "Only its likeliest places were calculated, so a lower one may have been missed. Only the nearest neighbours are listed, so longer bonds may be left out.", "The remaining notes are on the crystal's structure and ground state.", "The gap in r²SCAN+rVV10 is typically 20 to 30% too narrow, by our tests."], "caution": "Some of these results are doubtful; see the notes after them.", "values": {"host_band_gap_eV": 1.68, "stable_charges": [1, 0, -1], "transition_levels": [{"charges": "+1/0", "above_valence_band_eV": 1.08, "below_conduction_band_eV": 0.61}, {"charges": "0/-1", "above_valence_band_eV": 1.44, "below_conduction_band_eV": 0.24}], "formation_energy_with_fermi_level_at_valence_band_top_eV": {"+1": 1.42, "0": 2.49, "-1": 3.93}, "formation_energy_with_fermi_level_in_mid_gap_eV": 2.26, "growth_for_these_energies": {"favours_the_defect": "most", "chemical_potentials_from_elements_at_0_K_eV": {"H": -0.71}, "in_equilibrium_with": ["H₂ gas at 1000 K and 1 bar"]}, "unpaired_electrons": {"+1": 0, "0": 1, "-1": 0}, "capture_of_a_carrier": {"charge_before": 0, "captures": "hole", "zero_phonon_line_eV": 1.08, "relaxation_energy_eV": 0.67, "mean_phonon_energy_meV": 55, "huang_rhys_factor": 12.2, "classical_barrier_to_nonradiative_capture_eV": 0.06, "emission_peak_if_radiative_eV": null, "emission_width_at_300_K_eV": null}}, "structure": {"cell": {"a": 3.169, "c": 19.319}, "sites": [["W", "1a", 0, 0, 0], ["W", "2h", "1/3", "2/3", 0.3233], ["S", "2g", 0, 0, 0.2424], ["S", "2g", 0, 0, 0.4042], ["S", "2h", "1/3", "2/3", 0.0809]], "relaxed_in": "r²SCAN+rVV10", "starting_structure": "a calculated one from the Alexandria database"}, "ground_state": {"method": "r²SCAN+rVV10", "program": "our DFT code", "energy_above_hull_meV_per_atom": 8, "magnetic_order": "none"}, "notes_on_the_results": {"notes": ["Aligned by the mean electrostatic potential, HSE06's valence-band top lies 0.23 eV below r²SCAN+rVV10's, and its conduction-band bottom 0.21 eV above r²SCAN+rVV10's, whose gap is 1.24 eV with the supercell's settings. These values leave out spin–orbit coupling, which narrows the ground state's gap by 0.07 eV. Unless it is said below, a deep level stays put while those edges move, so its depth changes by that edge's shift.", "At a charge of +1, it has 1 S at 1.40 Å. At a charge of 0, with one unpaired electron and 65% of the atoms' spin on one W, it has 1 S at 1.43 Å. At a charge of −1, it has 6 S at 2.27 to 2.45 Å.", "At a charge of 0 the defect can capture a hole from the valence-band top, which frees 1.08 eV. The atoms then move, by 2.9 amu^½ Å in mass-weighted distance, and give 0.67 eV to phonons, so the emission peaks at 0.41 eV. By the forces that set off that motion, the phonons' mean energy is 55 meV, and so the Huang–Rhys factor is 12. That makes the band 0.45 eV wide at half its height in the cold, and 0.51 eV at 300 K. The two states' parabolas cross 0.06 eV up, which is the classical barrier to capture without light. Any error in HSE06's gap passes into these energies. Stiff modes rule the phonons' mean energy, so the Huang–Rhys factor is a lower bound. By these energies so much of what the capture frees goes to phonons that it would hardly give light, so its peak and width are only for information. In our tests in GaN, this method's emission peaks were 0.15 to 0.9 eV too low.", "Not every starting structure settled in the search for a distortion that traps an electron at a charge of +1, so a lower state at a charge of 0 may have been missed.", "These further numbers aren't settled. At a charge of 0 the search for a trapped electron found one that is bound by 0.52 eV, but its level reached the gap's other edge, where this method can't follow it. The distortion that traps the electron costs 0.57 eV, so that its light would peak at 0.59 eV.", "The remaining notes are on the crystal's structure and ground state.", "The crystal lies 8 meV per atom above another structure of this formula, a measured one (COD 9012191) in space group P6_3/mmc."], "on_the_method": {"known_error": "This sort of defect wasn't checked systematically, but donors' levels deeper than 0.1 eV were 0.4 eV from measured ones on average, and anion vacancies' 0.6 eV; formation energies were 0.5 eV off for Schottky and Frenkel pairs, nearly all in halides, and a like calculation of neutral oxygen vacancies was 0.8 eV off."}}, "run_times": {"this_property": ["Our DFT code, r²SCAN single point, 2 runs (9 atoms): 6 s (98 k-points) and 12 s (288 k-points) on 4 vCPUs (AMD EPYC).", "Our DFT code, r²SCAN single point with band energies, 3 runs (9 atoms, 98 k-points): from 6 s (bands at 8 k-points) to 14 s (bands at 67 k-points) on 4 vCPUs (AMD EPYC), summing to 29 s.", "Our DFT code, HSE06 single point with band energies (9 atoms, 162 k-points, bands at 2 k-points): 59 s on 16 vCPUs (Intel Xeon).", "Our DFT code, r²SCAN single point with band energies (9 atoms, 162 k-points, bands at 4 k-points): 9 s on 4 vCPUs (Intel Xeon).", "Our DFT code, r²SCAN DFPT Γ-point phonons, permittivity and Born charges with their ground state (9 atoms, 162 k-points, further k-points of its own for the field's response): 32 s on 16 vCPUs (Intel Xeon).", "pydefect, finite-size charge corrections, 22 runs: 2 to 6 s each on 4 vCPUs (Intel Xeon), summing to 63 s.", "Its runs, timed or not, include those on the perfect crystal, and any on an element, but not those behind its hull of competing phases."]}}